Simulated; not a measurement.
{"formula": "PuS2I2", "space_group": "C2/m", "property": "altermagnetism and spin splitting", "method": {"name": "r²SCAN+rVV10", "program": "dft", "known_error": "Its classing of a given order agreed with a second analysis for all 137 antiferromagnets in our tests, so it is as sure as the calculated order and structure."}, "notes": ["These values belong to the calculated collinear order, which may well not be the real one, and another order would have others.", "In the calculated order, spins are parallel out to 7.45 Å, and opposed in all of the Pu–Pu pairs at 7.48 Å and in half at 7.62 Å. The real crystal's pattern can be another.", "The values leave out spin–orbit coupling.", "The remaining notes are on the crystal's structure and ground state.", "A partly filled 5f shell has several states in r²SCAN, and a calculation can end in one that is up to 0.1 eV per atom above the lowest, with another gap and another ranking of the magnetic orders.", "The moments on plutonium are the spins alone, without the orbital moment, which opposes the spin and is usually as large or larger. The real moments on plutonium, and their order, may be quite different, or they may vanish. With five 5f electrons plutonium's real moment is about 1 μB at most, and with six it is zero, so a larger spin here doesn't mean a larger real moment.", "r²SCAN puts the filled 5f levels of plutonium too high and the empty ones too low, so the real gap may be much wider than r²SCAN's, as it was by 1.5 to 2 eV in our tests of three dioxides.", "r²SCAN+rVV10 can choose the wrong magnetic order, or give one to a crystal that really has none."], "caution": "The crystal's structure or ground state is in some doubt; see the notes after the results.", "values": {"is_altermagnet": false, "largest_spin_moment_within_a_sphere_μB": 4.19}, "structure": {"cell": {"a": 7.628, "b": 12.81, "c": 7.48, "beta": 110.29}, "sites": [["Pu", "4g", 0, 0.1444, 0], ["S", "4i", 0.1087, 0, 0.2897], ["S", "4i", 0.2837, 0, 0.1358], ["I", "8j", 0.2472, 0.1842, 0.7482]], "relaxed_in": "r²SCAN+rVV10", "starting_structure": "a calculated one from the Alexandria database"}, "ground_state": {"method": "r²SCAN+rVV10", "program": "dft", "energy_above_hull_meV_per_atom": 0, "magnetic_order": "antiferromagnetic", "kind_of_order_is_decided_in_this_method": false}, "notes_on_the_results": {"notes": ["It isn't an altermagnet, since a translation takes one spin's atoms to the other's, which makes the two spins' bands the same at every k-point. None of the orders that were searched is one.", "The remaining notes are on the crystal's structure and ground state.", "The magnetic order is undecided, since the lowest states are too close to rank with confidence.", "The gap depends on the order: in r²SCAN+rVV10 and on the same k-points, another state, with a net moment of 4.0 μB per formula unit, has a gap that is 0.06 eV narrower."]}}